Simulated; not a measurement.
{"formula": "YInAl", "space_group": "P-6m2", "property": "optical response and colour of a metal", "method": {"name": "r²SCAN", "program": "dft", "known_error": "In our tests on 21 metals, its reflectance near 633 nm missed the measured one by 4 percentage points in the median, but by 19 to 28 in copper, TiN and AuAl₂, and in an earlier test by 38 in VN."}, "notes": ["The spectrum is that of independent particles, without local fields or spin–orbit coupling. The free electrons' damping isn't calculated, but taken as 0.1 eV. The transitions between bands are smeared by 0.1 eV, and their lifetimes, which would smooth peaks and dips, are left out.", "A reflectance is a flat surface's at normal incidence, and the colour is that of its mirror reflection in daylight. They and ε are means over polarisations. The film is free-standing and has that mean ε, and the sunlight is AM1.5G. The sphere is far smaller than the wavelength, and a value for a range is a mean over photon energy. The dip is the lowest clear local minimum from 390 to 750 nm, and its place is only rough.", "The lowest plasmon is taken as the first energy at which ε₁ rises through zero with an ε₂ under 2, or under 5 if that zero is sharp. The strongest peak of energy loss can lie far higher. Over 8 eV ε₁ often grazes zero, so the plasmon can be many eV wide, and another zero could have counted. Its energy hasn't been tested against measurement."], "values": {"unscreened_plasma_energy_of_free_electrons_eV": 4.5, "least_unscreened_plasma_energy_over_polarisations_eV": 3.89, "polarisation_of_plasmon_and_onset": "along c", "lowest_plasmon_eV": 13.45, "interband_onset_eV": null, "reflectance_percent": {"450 nm": 56, "550 nm": 55, "633 nm": 53, "650 nm": 54}, "permittivity_at_633_nm": {"ε1": 4.3, "ε2": 22}, "dip_in_reflectance": {"wavelength_nm": 600, "reflectance_percent": 52}, "interband_ε2": {"0.5 eV": 11, "0.75 eV": 22, "1 eV": 29, "1.25 eV": 28, "1.5 eV": 24, "2 eV": 22, "3 eV": 16, "5 eV": 6.3}, "colour_CIELAB": {"L*": 79, "a*": -3, "b*": -2, "C*": 3}, "sunlight_absorbed_by_an_opaque_piece_percent": 43, "daylight_through_a_10_nm_film_percent": 18, "width_of_hyperbolic_range_eV": 0.0, "absorption_of_a_small_sphere_in_water_um2_per_um3": {"400 to 700 nm": 12, "700 to 1350 nm": 4.8}, "mean_interband_ε2_from_800_to_2500_nm": 24}, "structure": {"cell": {"a": 4.692, "c": 3.613}, "sites": [["Y", "1a", 0, 0, 0], ["In", "1d", "1/3", "2/3", 0.5], ["Al", "1f", "2/3", "1/3", 0.5]], "relaxed_in": "r²SCAN", "starting_structure": "a calculated one from the Alexandria database"}, "ground_state": {"method": "r²SCAN", "program": "dft", "energy_above_hull_meV_per_atom": 56, "magnetic_order": "none"}, "notes_on_the_results": {"notes": ["The free electrons' plasma energy is 4.50 eV (3.9 across c and 5.5 along c). The plasmon is given for light polarised along c, where the crystal conducts best. That polarisation's ε₁ first rises through zero at 1.65 eV, but with an ε₂ of 22 that is too damped to count as a plasmon. The lowest zero that is sharp, or has little loss, is the plasmon at 13.45 eV.", "Up to 8 eV, the mean ε₂ of the transitions between bands has local peaks of 29 at 1.1 eV and 27 at 2.3 eV. For light polarised along c, the ε₂ of the transitions between bands is already over 1 at 0.3 eV, the lowest energy that is looked at, so no onset is given. A clear window, in which it stays under 1 just above the plasmon, is looked for only where the plasmon lies under 5 eV.", "At 633 nm, by axis, ε is 6.6 + 24i across c and −0.37 + 19i along c.", "The absorption of a small sphere of it in water has no strong, clear peak between 0.5 and 5 eV, but rises to 76 μm² per μm³ by 5 eV. The sphere's plasmon needs ε₁ near −3.5 and a small ε₂.", "From 0.61 eV to 1.65 eV, ε₁ is negative for one polarisation and positive for another, and that is the widest of several such stretches. But to count as hyperbolic it has to be larger in size than ε₂ in both, and no such range is 0.05 eV wide. Within that stretch it comes nearest at 0.77 eV, where ε is 12 + 27i across c and −12 + 28i along c."]}, "run_times": {"this_property": ["r²SCAN single point with independent-particle optics (3 atoms, 972 k-points, 41 bands, k·p interpolation between the k-points): 48 s on 4 vCPUs (Intel Xeon)."]}}